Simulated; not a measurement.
{"formula": "Cs2Sn2Se5", "space_group": "C2/c", "property": "Mössbauer parameters", "of": {"nucleus": "119Sn"}, "method": {"name": "r²SCAN+rVV10", "program": "dft", "known_error": "In our tests its isomer shifts missed 27 measured ones by 0.12 mm/s on average, and its splittings were typically a quarter off, and too large for tin(II)."}, "notes": ["The parameters are for atoms at rest. Velocities are for the γ ray of 23.87 keV. The splitting has the sign of eQVzz, for the excited level's tabulated quadrupole moment Q of −132 mb (Stone, IAEA, INDC(NDS)-0833, 2021).", "The isomer shift is against CaSnO₃ or SnO₂, from the density at the nucleus by a straight line that is fitted to the measured shifts of 27 sites. How well it ranks similar crystals hasn't been tested.", "Spin–orbit coupling is left out, which can move the gradients at and beside Sn. In our tests it moved some heavy elements' by next to nothing, and Bi's in Bi₂Se₃ by over half.", "The remaining notes are on the crystal's structure and ground state.", "The gap in r²SCAN+rVV10 is typically 20 to 30% too narrow, by our tests."], "values": {"sites": {"Sn": {"isomer_shift_mm_per_s": 1.52, "quadrupole_splitting_mm_per_s": 0.5, "Vzz_1e21_V_per_m2": -5.81, "asymmetry": 0.53, "Vzz_axis": "at 28° to its shortest bond (to Se)"}}}, "structure": {"cell": {"a": 11.655, "b": 8.73, "c": 12.41, "beta": 108.83}, "sites": [["Cs", "8f", 0.2335, 0.1741, 0.3235], ["Sn", "8f", 0.0973, 0.3516, 0.9433], ["Se", "4e", 0, 0.7991, 0.25], ["Se", "8f", 0.0084, 0.3682, 0.1104], ["Se", "8f", 0.1854, 0.0651, 0.0317]], "relaxed_in": "r²SCAN+rVV10", "starting_structure": "a guess, made by putting other elements into another crystal's structure, and relaxing or resizing it with learned potentials"}, "ground_state": {"method": "r²SCAN+rVV10", "program": "dft", "energy_above_hull_meV_per_atom": 0, "magnetic_order": "none"}, "notes_on_the_results": {"notes": ["By Löwdin's projections, Sn's valence shell holds 1.25 s and 2.06 p electrons, of which the p orbital along the axis of Vzz holds 0.69 electrons, and the two across it 0.68 each on average. These counts move charge from anions to cations, so they compare only between sites with like neighbours, and to about 0.03 electron. In our tests an imbalance of under 0.2 electron followed the gradient poorly. In a few test crystals an s electron was worth about +3.6 mm/s of shift, and a p electron −0.4."]}, "run_times": {"this_property": ["r²SCAN+rVV10 single point with electric field gradients (18 atoms, 75 k-points): 19 s on 16 vCPUs (Intel Xeon).", "r²SCAN+rVV10 single point (18 atoms, 75 k-points): 35 s on 16 vCPUs (Intel Xeon).", "Together these used 14 vCPU-minutes."]}}